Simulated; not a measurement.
{"formula": "Pu2O2S", "space_group": "P6_3/mmc", "property": "magnetic ground state among collinear orders", "method": {"name": "r²SCAN", "program": "dft", "known_error": "On compounds of Ce, Yb and the actinides in our tests, it told rightly whether a magnet has a net moment or is an antiferromagnet in 29 of 41, and gave moments to 30 of 43 that have no magnetic order."}, "notes": ["The moments are spins alone, and a site's is that within a sphere whose radius is about 0.4 of its atom's shortest bond.", "The values with spin–orbit coupling rest on a further run, with no atom moved and the spins started along c. All the others leave it out. A small change in an actinide's spin doesn't show that the coupling matters little.", "The polarisation is averaged over about 0.1 eV.", "A partly filled 5f shell has several states in r²SCAN, and a calculation can end in one that is up to 0.1 eV per atom above the lowest, with another gap and another ranking of the magnetic orders.", "The moments on plutonium are the spins alone, without the orbital moment, which opposes the spin and is usually as large or larger. The real moments on plutonium, and their order, may be quite different, or they may vanish. With five 5f electrons plutonium's real moment is about 1 μB at most, and with six it is zero, so a larger spin here doesn't mean a larger real moment.", "The fillings of the 5f orbitals in these states weren't compared, so some of the difference between them may not be a coupling of the spins.", "r²SCAN can give a metal moments that are too large, or that the real one lacks, and can choose the wrong order."], "caution": "Some of these results are doubtful; see the notes after them.", "structure": {"cell": {"a": 3.885, "c": 13.733}, "sites": [["Pu", "4f", "1/3", "2/3", 0.1092], ["O", "4f", "1/3", "2/3", 0.5639], ["S", "2b", 0, 0, 0.25]], "relaxed_in": "r²SCAN", "starting_structure": "a calculated one from the Alexandria database"}, "values": {"magnetic_order": "ferrimagnetic", "kind_of_order_is_decided_in_this_method": true, "net_moment_μB_per_formula_unit": 5.0, "magnetisation_T": 0.65, "site_moments_μB": {"Pu": {"from": -4.27, "to": 4.36}, "O": [0.04, -0.04], "S": [0.0, -0.06]}, "spin_polarisation_at_fermi_level_percent": 41, "with_spin_orbit": {"sizes_of_spin_moments_μB": {"Pu": 4.12}, "net_spin_moment_μB_per_formula_unit": 4.84}, "without_it_on_the_same_k_points": {"sizes_of_spin_moments_μB": {"Pu": 4.29}, "net_spin_moment_μB_per_formula_unit": 4.99}, "list_of_orders": [{"order": "the ground state's order (spins opposed in half of the Pu–Pu pairs at 3.75 Å, half at 3.84 Å and half at 5.48 Å)", "energy_meV_per_magnetic_atom": -36}, {"order": "spins opposed in all of the Pu–Pu pairs at 3.75 Å, all at 3.84 Å and all at 5.48 Å", "energy_meV_per_magnetic_atom": -25}, {"order": "spins opposed in none of the Pu–Pu pairs at 3.75 Å, all at 3.84 Å and all at 5.48 Å", "energy_meV_per_magnetic_atom": -19.6}, {"order": "spins opposed in all of the Pu–Pu pairs at 3.75 Å, none at 3.84 Å and none at 5.48 Å", "energy_meV_per_magnetic_atom": -13.6}, {"order": "parallel spins", "energy_meV_per_magnetic_atom": 0}]}, "ground_state": {"method": "r²SCAN", "program": "dft", "energy_above_hull_meV_per_atom": 24}, "notes_on_the_results": {"notes": ["By their coarse meshes of k-points, the list's energies can be several meV off.", "The crystal lies 24 meV per atom above another structure of this formula, a measured one (COD 2310990) in space group P-3m1.", "Spins are opposed in half of the Pu–Pu pairs at 3.75 Å and in half at 3.87 Å.", "This is the lowest state found from nine collinear starts. The list's distances and energies, per Pu, are from rougher runs with fewer k-points, on the structure relaxed from parallel spins. With the two compared states relaxed and with the full k-points, this state lies 40 meV per Pu below parallel spins. The list leaves out further states, from −9.7 up.", "In its magnetic order, a distortion shifts atoms by up to 0.02 Å, which is averaged out in the structure that is given. Before that averaging, 1/4 of Pu has 4 O (3 at 2.32 and 1 at 2.35 Å) and 3/4 has 4 O (3 at 2.33 and 1 at 2.39 Å).", "r²SCAN puts the filled 5f levels of plutonium too high and the empty ones too low, which can close a gap, and then makes its magnetic order and spin polarisation unreliable. Such salts are usually insulators, so the real crystal may well have a gap.", "Spin–orbit coupling takes the ground state's density of states at the Fermi level from 0.07 to 0.00 per eV per atom."]}}